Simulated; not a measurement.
{"formula": "Cu2GaAlTe4", "space_group": "I-42m", "property": "Seebeck coefficient against doping and temperature", "of": {"carriers": "holes"}, "method": {"name": "Boltzmann equation at a constant relaxation time, on HSE06's bands with spin–orbit coupling, as our own script fitted them to its levels and r²SCAN's", "program": "The DFT code and BoltzTraP2 26.3.1", "known_error": "In our tests on 16 doped crystals with gaps under 1 eV in r²SCAN, it missed 66 measured coefficients by 20 μV/K in the median, and nine in ten by under 70."}, "notes": ["BoltzTraP2 interpolated the bands from 181 k-points that symmetry leaves distinct, and misses further points near the edges by about 1 meV.", "Each mass is that of one parabolic band with as many holes and the same conductivity or Seebeck coefficient. Those are of the holes alone, and count the undoped crystal's own among them.", "The values without an axis are for grains of all orientations side by side.", "While one sign of carrier conducts, the coefficient depends on how the relaxation time changes with energy, and not on its length. The second set of values has scattering in proportion to the density of states, which in doped crystals missed measurements by more, nearly always falling short, and sometimes had the wrong sign.", "Doping only moves the Fermi level in the static crystal's bands, which is crude at 10²¹ per cm³. Phonon drag and polarons are left out, and whether the crystal can be so doped or so heated isn't calculated.", "The remaining notes are on the crystal's structure and ground state.", "r²SCAN+rVV10 puts Cu's and Ag's filled d levels too high, so such a compound's gap is typically 0.6 to 1.1 eV too narrow, and can close.", "With spin–orbit coupling a gap in r²SCAN+rVV10 is usually too narrow, so it needn't be nearer the real one than the gap without."], "caution": "Some of these results are doubtful; see the notes after them.", "structure": {"cell": {"a": 5.981, "c": 12.055}, "sites": [["Cu", "4d", 0, 0.5, 0.25], ["Ga", "2a", 0, 0, 0], ["Al", "2b", 0, 0, 0.5], ["Te", "8i", 0.2496, 0.2496, 0.3683]], "relaxed_in": "r²SCAN+rVV10", "starting_structure": "a calculated one from the Alexandria database"}, "values": {"net_doping_per_cm3": [1e+18, 1e+19, 1e+20, 1e+21], "seebeck_coefficient_microvolt_per_K": {"300 K": [419, 237, 92, 31], "600 K": [535, 340, 164, 62], "900 K": [532, 404, 220, 93]}, "seebeck_coefficient_with_scattering_by_density_of_states_microvolt_per_K": {"300 K": [311, 147, 50, 9], "600 K": [443, 254, 101, 19], "900 K": [387, 318, 144, 31]}, "seebeck_coefficient_by_axis_microvolt_per_K": {"a": {"300 K": [413, 233, 92, 32], "600 K": [533, 339, 165, 65], "900 K": [526, 405, 222, 97]}, "c": {"300 K": [432, 245, 92, 28], "600 K": [538, 342, 164, 56], "900 K": [546, 403, 217, 84]}}, "conductivity_over_relaxation_time_1e18_per_ohm_m_s": {"300 K": [0.065, 0.63, 6.0, 47], "600 K": [0.06, 0.59, 5.7, 46], "900 K": [0.06, 0.56, 5.4, 45]}, "conductivity_over_relaxation_time_by_axis_1e18_per_ohm_m_s": {"a": {"300 K": [0.067, 0.64, 5.9, 48], "600 K": [0.06, 0.59, 5.6, 47], "900 K": [0.06, 0.56, 5.4, 47]}, "c": {"300 K": [0.061, 0.61, 6.0, 45], "600 K": [0.059, 0.59, 5.7, 44], "900 K": [0.059, 0.55, 5.3, 43]}}, "undoped_seebeck_coefficient_microvolt_per_K": {"600 K": -284, "900 K": -198}, "undoped_seebeck_coefficient_with_scattering_by_density_of_states_microvolt_per_K": {"600 K": -508, "900 K": -367}, "undoped_seebeck_coefficient_by_axis_microvolt_per_K": {"a": {"600 K": -321, "900 K": -234}, "c": {"600 K": -194, "900 K": -107}}, "undoped_conductivity_over_relaxation_time_1e18_per_ohm_m_s": {"600 K": 0.00079, "900 K": 0.027}, "undoped_conductivity_over_relaxation_time_by_axis_1e18_per_ohm_m_s": {"a": {"600 K": 0.00084, "900 K": 0.029}, "c": {"600 K": 0.0007, "900 K": 0.023}}, "undoped_carriers_of_each_sign_per_cm3": {"600 K": 4400000000000000.0, "900 K": 1.6e+17}, "fermi_level_below_the_valence_band_top_eV": {"300 K": [-0.05, 0.02, 0.13, 0.43], "600 K": [-0.17, -0.05, 0.1, 0.42], "900 K": [-0.32, -0.14, 0.06, 0.4]}, "conductivity_mass_in_electron_masses": {"300 K": [0.43, 0.45, 0.47, 0.6], "600 K": [0.47, 0.48, 0.5, 0.61], "900 K": [0.51, 0.51, 0.53, 0.62]}, "seebeck_mass_in_electron_masses": {"300 K": [0.56, 0.61, 0.7, 1.0], "600 K": [0.69, 0.7, 0.75, 1.1], "900 K": [0.77, 0.78, 0.82, 1.1]}, "highest_power_factor_over_relaxation_time_1e10_W_per_m_K2_s": {"300 K": 5.2, "600 K": 18, "900 K": 39}, "doping_at_that_power_factor_per_cm3": {"300 K": 6e+19, "600 K": 1e+21, "900 K": 1e+21}, "seebeck_coefficient_at_that_power_factor_microvolt_per_K": {"300 K": 121, "600 K": 62, "900 K": 93}, "with_a_coefficient_of_at_least_100_microvolt_per_K": {"highest_power_factor_over_relaxation_time_1e10_W_per_m_K2_s": {"600 K": 17, "900 K": 38}, "doping_at_that_power_factor_per_cm3": {"600 K": 3e+20, "900 K": 8e+20}, "seebeck_coefficient_at_that_power_factor_microvolt_per_K": {"600 K": 101, "900 K": 101}}, "gap_of_these_bands_eV": 0.88}, "ground_state": {"method": "r²SCAN+rVV10", "program": "dft", "energy_above_hull_meV_per_atom": 9, "magnetic_order": "none"}, "notes_on_the_results": {"notes": ["The bands are r²SCAN's, corrected by a fit to HSE06's own levels at 37 k-points. Near the edges the fit misses a point that is left out of it by about 4 meV, on average.", "The bands have a gap of 0.88 eV, against a gap of 0.38 eV in r²SCAN with spin–orbit coupling. HSE06 was made self-consistent on a thin k-mesh, which can widen a narrow gap by about 0.05 eV.", "Within 0.3 eV of their top, the valence bands have maxima at Γ (one valley) and at Γ (one valley, 0.05 eV lower).", "The undoped crystal's own electrons and holes change the coefficient by 10 μV/K or more up to 10¹⁸ per cm³ at 900 K, and the second set's often at heavier doping and lower temperature too. Those values hang on the gap, and on giving electrons and holes the same relaxation time.", "The undoped values hang on the gap, and the coefficient above all on the assumption that electrons and holes have the same relaxation time. At 600 K they hold only for a perfect crystal, since a real one's defects can outnumber so few carriers. At 300 K the gap is too wide for the sums to give them.", "The highest power factor is sought among the dopings of 10¹⁷ to 10²¹ per cm³ that give the coefficient the carriers' own sign, and leave the Fermi level within 0.5 eV of the gap. At 600 and 900 K it is still rising at one of those limits. At 600 and 900 K its coefficient is under 100 μV/K in size, so the carriers' own conduction of heat would leave a poor thermoelectric."]}, "run_times": {"this_property": ["r²SCAN single point, 2 runs (8 atoms): 8 s (75 k-points) and 12 s (200 k-points) on 4 vCPUs (AMD EPYC).", "r²SCAN single point with band energies, 2 runs (8 atoms, 147 k-points): 12 s (bands at 7 k-points) and 22 s (bands at 70 k-points) on 4 vCPUs (AMD EPYC).", "r²SCAN+SOC single point with band energies, 7 runs (8 atoms, 5×5×5 k-mesh): from 11 s (bands at 5 k-points) to 38 s (bands at 101 k-points) on 16 vCPUs (AMD EPYC), summing to 2.2 min.", "Gaussian-process model of a hybrid's correction to the bands, 3 runs: 1 to 2 s each on 4 vCPUs (AMD EPYC), summing to 5 s.", "HSE06+SOC single point with band energies, 2 runs (8 atoms, 16 k-points, light settings): 1.9 min (bands at 14 k-points) and 2.4 min (bands at 18 k-points) on 16 vCPUs (AMD EPYC).", "BoltzTraP2, band interpolation and Boltzmann transport (8 atoms, 12 bands, 181 irreducible k-points): 10 s on 4 vCPUs (AMD EPYC).", "BoltzTraP2, band interpolation and search for valleys (8 atoms, 12 bands, 181 irreducible k-points): 8 s on 4 vCPUs (AMD EPYC).", "Together these used 1.8 vCPU-hours."]}}